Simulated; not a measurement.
{"formula": "LaMgPt", "space_group": "Pnma", "property": "optical response and colour of a metal", "method": {"name": "r²SCAN", "program": "dft", "known_error": "In our tests on 21 metals, its reflectance near 633 nm missed the measured one by 4 percentage points in the median, but by 19 to 28 in copper, TiN and AuAl₂, and in an earlier test by 38 in VN."}, "notes": ["The spectrum is that of independent particles, without local fields or spin–orbit coupling. The free electrons' damping isn't calculated, but taken as 0.1 eV. The transitions between bands are smeared by 0.1 eV, and their lifetimes, which would smooth peaks and dips, are left out.", "A reflectance is a flat surface's at normal incidence, and the colour is that of its mirror reflection in daylight. They and ε are means over polarisations. The film is free-standing and has that mean ε, and the sunlight is AM1.5G. The sphere is far smaller than the wavelength, and a value for a range is a mean over photon energy. The dip is the lowest clear local minimum from 390 to 750 nm, and its place is only rough.", "r²SCAN misplaces the f levels of La, so the transitions from or to them are unreliable.", "The lowest plasmon is taken as the first energy at which ε₁ rises through zero with an ε₂ under 2, or under 5 if that zero is sharp. The strongest peak of energy loss can lie far higher. Over 8 eV ε₁ often grazes zero, so the plasmon can be many eV wide, and another zero could have counted. Its energy hasn't been tested against measurement."], "values": {"unscreened_plasma_energy_of_free_electrons_eV": 3.36, "least_unscreened_plasma_energy_over_polarisations_eV": 2.57, "polarisation_of_plasmon_and_onset": "along b", "lowest_plasmon_eV": 12.11, "interband_onset_eV": null, "reflectance_percent": {"450 nm": 47, "550 nm": 55, "633 nm": 55, "650 nm": 55}, "permittivity_at_633_nm": {"ε1": -4.0, "ε2": 16}, "dip_in_reflectance": {"wavelength_nm": 400, "reflectance_percent": 37}, "interband_ε2": {"0.5 eV": 75, "0.75 eV": 49, "1 eV": 47, "1.25 eV": 30, "1.5 eV": 18, "2 eV": 15, "3 eV": 7.8, "5 eV": 6.2}, "plasmonic_quality_−ε1/ε2_at_633_nm": 0.25, "colour_CIELAB": {"L*": 79, "a*": -2, "b*": 8, "C*": 8}, "sunlight_absorbed_by_an_opaque_piece_percent": 40, "daylight_through_a_10_nm_film_percent": 31, "width_of_hyperbolic_range_eV": 0.0, "absorption_of_a_small_sphere_in_water_um2_per_um3": {"400 to 700 nm": 24, "700 to 1350 nm": 5.7}, "mean_interband_ε2_from_800_to_2500_nm": 41}, "structure": {"cell": {"a": 7.381, "b": 4.34, "c": 8.763}, "sites": [["La", "4c", 0.0421, 0.25, 0.1811], ["Mg", "4c", 0.13, 0.25, 0.5587], ["Pt", "4c", 0.2543, 0.25, 0.8791]], "relaxed_in": "r²SCAN", "starting_structure": "a calculated one from the Alexandria database"}, "ground_state": {"method": "r²SCAN", "program": "dft", "energy_above_hull_meV_per_atom": 0, "magnetic_order": "none"}, "notes_on_the_results": {"notes": ["The free electrons' plasma energy is 3.36 eV (3.3 along a, 4.0 along b and 2.6 along c). The plasmon is given for light polarised along b, where the crystal conducts best. That polarisation's ε₁ first rises through zero at 3.00 eV, but with an ε₂ of 6.9 that is too damped to count as a plasmon. The lowest zero that is sharp, or has little loss, is the plasmon at 12.11 eV.", "Up to 8 eV, the mean ε₂ of the transitions between bands has a local peak of 11 at 3.8 eV. For light polarised along b, the ε₂ of the transitions between bands is already over 1 at 0.3 eV, the lowest energy that is looked at, so no onset is given. A clear window, in which it stays under 1 just above the plasmon, is looked for only where the plasmon lies under 5 eV.", "At 633 nm, depending on the polarisation, it reflects 52% along a, 58% along b and 56% along c, a contrast of 6 points.", "Between 0.5 and 5 eV, a small sphere of it in water absorbs with its most prominent peak at 2.87 eV, where its cross-section for each volume is 36 μm² per μm³ and ε is −1.7 + 7.1i for the polarisation that absorbs most. By 5 eV that cross-section has risen further, to 78. The sphere's plasmon needs ε₁ near −3.5 and a small ε₂.", "From 2.77 eV to 3.12 eV, ε₁ is negative for one polarisation and positive for another, and that is the widest of several such stretches. But to count as hyperbolic it has to be larger in size than ε₂ in both, and no such range is 0.05 eV wide. Within that stretch it comes nearest at 2.96 eV, where ε is 1.8 + 9.4i along a, −0.53 + 6.8i along b and −1.4 + 7.2i along c."]}, "run_times": {"this_property": ["r²SCAN single point with independent-particle optics (12 atoms, 224 k-points, 112-point k-mesh for the optics, 227 bands, k·p interpolation between the k-points): 4.2 min on 4 vCPUs (Intel Xeon)."]}}